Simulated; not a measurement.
{"formula": "Na6Sn2Se7", "space_group": "C2/c", "property": "band gap", "method": {"name": "HSE06, without phonons or spin–orbit coupling, but for the values that name the coupling", "program": "dft", "known_error": "In our tests on 150 semiconductors to which it gave 1 to 4 eV, HSE06 missed the measured gap by 0.3 eV on average, and was up to about 1 eV too narrow in ionic ones."}, "notes": ["The change that spin–orbit coupling makes to the gap is from HSE06 made self-consistent with it.", "In our tests on 16 gaps under 4 eV, HSE06 with the coupling was 0.2 eV narrower than measured on average, and it can be 1 eV narrower in an ionic crystal."], "values": {"band_gap_eV": 2.41, "gap_type": "direct", "valence_top_at": "Γ", "conduction_bottom_at": "Γ", "least_direct_gap_eV": 2.41, "band_gap_with_spin_orbit_eV": 2.35, "least_direct_gap_with_spin_orbit_eV": 2.35}, "structure": {"cell": {"a": 9.584, "b": 11.175, "c": 15.904, "beta": 105.11}, "sites": [["Na", "4a", 0, 0, 0], ["Na", "4e", 0, 0.0724, 0.25], ["Na", "8f", 0.1095, 0.356, 0.5745], ["Na", "8f", 0.2216, 0.23, 0.8611], ["Sn", "8f", 0.1594, 0.4129, 0.3656], ["Se", "4e", 0, 0.5498, 0.25], ["Se", "8f", 0.0413, 0.2257, 0.3983], ["Se", "8f", 0.1145, 0.1343, 0.6791], ["Se", "8f", 0.2009, 0.4325, 0.9853]], "relaxed_in": "r²SCAN+rVV10", "starting_structure": "a measured one from the Crystallography Open Database"}, "ground_state": {"method": "r²SCAN+rVV10", "program": "dft", "energy_above_hull_meV_per_atom": 17, "band_gap_eV": 1.94, "band_gap_with_spin_orbit_eV": 1.89, "magnetic_order": "none"}, "run_times": {"this_property": ["HSE06 single point with band energies (30 atoms, 12 k-points, bands at 4 k-points): 42 s on 32 vCPUs (Intel Xeon).", "HSE06 single point (30 atoms, 9 k-points): 14 s on 32 vCPUs (AMD EPYC).", "HSE06+SOC single point (30 atoms, 9 k-points): 2.6 min on 32 vCPUs (AMD EPYC).", "Together these used 1.9 vCPU-hours."]}}